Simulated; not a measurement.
{"formula": "Pd2Se3", "space_group": "Pbcn", "property": "orbital make-up of the electronic states", "method": {"name": "r²SCAN, with Löwdin's projections of the states", "program": "our DFT code", "known_error": "In our tests on 61 crystals, our DFT code and VASP agreed within 0.05 eV on a centre and 1 point on a share nine times in ten, but another choice of orbitals often changes a share by 10 to 60% of itself, and typically moves a centre by 0.1 eV, or by 0.3 for an early metal's d and 0.7 for a metal's p."}, "notes": ["Our DFT code projects the states on free atoms' orbitals, made orthogonal by Löwdin's method, and our own script averages over energy, so counts and shares are approximate.", "A shell's centre is the mean energy of the middle 80% of its filled states, over all its element's atoms, and its marks are the means around their 10% and 90% points. Its count includes its share of the bonds, so a formally empty shell has one too.", "Energies are from the Fermi level, and states are counted down to −12 eV, or −17 for Se 4p. A shell may have gaps between its marks, so its centre is a mean and needn't be a level. Weight in a distant band can pull a mark far out, and the centre too.", "Densities of states are of both spins, and are converged to about 5%, except beside narrow peaks and in dips. Those at the Fermi level are averaged over about 0.1 eV, so beside a steep edge they take in its tail.", "The rest of the states lies in shells that aren't named, such as most elements' outer s, or in no orbital, as between the atoms. Most metals' empty p shells aren't projected on, so their neighbours' counts and shares take in part of that weight.", "These states are calculated without spin–orbit coupling, which would split Se 4p."], "structure": {"cell": {"a": 9.044, "b": 6.555, "c": 6.661}, "sites": [["Pd", "8d", 0.1048, 0.2462, 0.034], ["Se", "4c", 0, 0.5455, 0.25], ["Se", "8d", 0.1546, 0.1078, 0.3914]], "relaxed_in": "r²SCAN", "starting_structure": "a calculated one from the Alexandria database"}, "values": {"filled_shells": {"Pd 4d": {"electrons_per_atom": 8.9, "centre_eV": -3.59, "lower_mark_eV": -5.5, "upper_mark_eV": -1.8}, "Se 4p": {"electrons_per_atom": 4.3, "centre_eV": -3.73, "lower_mark_eV": -6.1, "upper_mark_eV": -1.0}}, "states_at_the_fermi_level_per_eV_per_atom": 0.49, "mean_states_per_eV_per_atom_in_ranges_from_the_fermi_level": {"−1.5 to 0 eV": 0.47, "−0.3 to 0 eV": 0.47, "0 to 0.3 eV": 0.57, "0 to 1.5 eV": 0.63}, "shares_at_the_fermi_level_percent": {"Se 4p": 58, "Pd 4d": 34, "the rest": 8}, "states_at_the_fermi_level_per_eV_per_atom_of_its_element": {"Pd 4d": 0.41, "Se 4p": 0.47}}, "ground_state": {"method": "r²SCAN", "program": "our DFT code", "energy_above_hull_meV_per_atom": 62, "magnetic_order": "none"}, "notes_on_the_results": {"notes": ["Within 1.5 eV of the Fermi level the density of states, per eV and atom and averaged over about 0.1 eV, is highest (0.86) at +1.40 eV. Within 1.5 eV of the Fermi level it is lowest (0.31) at −0.90 eV.", "The remaining notes are on the crystal's structure and ground state.", "Another structure of this formula, one from OQMD in space group Pmmn, lies 52 meV per atom below the crystal."]}, "run_times": {"this_property": ["Our DFT code, r²SCAN single point with density of states (20 atoms, 144 k-points, 800-point k-mesh for the density of states): 56 s on 16 vCPUs (AMD EPYC)."]}}